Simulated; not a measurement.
{"material": "amorphous SiO₂/largely crystalline HfO₂ with an oxide layer of 75% Ac and 25% Lu", "family": "dipole layers between amorphous silica and largely crystalline hafnia", "design": {"dopant": "Ac", "codopant": "Lu", "share": 25}, "added_cations_1e14_per_cm2": {"Ac": 5.44, "Lu": 1.81}, "method": "Learned potentials made this structure. NEP89 quenched the two films, and PET-MAD relaxed them, and then, with every mass set to 25 u, melted the middle of the stack at 5000 K, held it at 3200 K for 4.5 ps, cooled it to 1400 K in 9 ps and then to 100 K, and relaxed it. r²SCAN at 500 eV (PAW, Γ point, dipole correction) then relaxed it for up to 12 steps, towards 0.12 eV/Å. Atoms tagged 0 stayed where the potentials put them, and those tagged 2 moved as one body. The undoped stacks' and crystalline oxides' values were calculated beforehand in the DFT code, with the same PAW files. A threshold shift is the vacuum step of a blank, which is the same stack with a layer of HfO₂, less this stack's.", "check_against_measurements": "This method missed its check: for six elements, differences between mean shifts were 0.32 V off, where 0.25 was allowed and predicting no change gives 0.44. That supports a large change's direction, and not its size. The other quantities are unchecked. No measured shift was compared for Ac. No measured shift was compared for Lu.", "limits": "There is no silicon channel, gate metal or fixed charge, and the layer was put at the interface by hand. The potentials have no explicit long-range electrostatics. PET-MAD's energies favour large dipoles more than r²SCAN's do, so it probably exaggerates differences between layers. The slab's free faces can set its gap. The melt's height is fixed by an assumed volume for each oxide, which the added thickness mostly repeats.", "note": "This is one small glass. Its step scatters from glass to glass by 0.6 to 1.2 V, depending on the layer, so only the mean of many is a prediction. A state's shares are as the DFT code divides it among the atoms, and another division would give other shares.", "zero_of_the_shifts": "The blank only adds HfO₂ to HfO₂, which should shift nothing, yet its vacuum step lies 0.26 ± 0.05 V from that of the stack with no layer, for an unknown cause. So the zero of these shifts is unsure by about that much, and those from the blank were mostly more negative than the measured ones.", "threshold_shift_of_all_cells_V": {"mean": -0.499, "standard_error": 0.071, "cells": 128, "mean_from_the_stack_with_no_layer": -0.234}, "r2SCAN": {"vacuum_step_hafnia_less_silica_eV": -1.121, "slab_gap_eV": 2.738, "highest_filled_state_shares": {"Si": 0.0, "O": 0.94, "Hf": 0.02, "Ac": 0.04, "Lu": 0.0}, "lowest_empty_state_shares": {"Si": 0.0, "O": 0.41, "Hf": 0.59, "Ac": 0.0, "Lu": 0.0}, "threshold_shift_V": -0.039, "largest_force_left_eV_per_angstrom": 0.087, "dopants": {"Ac": {"effective_coordination_number": 5.99, "oxygen_bond_angstrom": 2.569, "share_of_its_oxygens_on_Si": 0.43, "share_of_its_oxygens_on_Hf": 0.54}, "Lu": {"effective_coordination_number": 5.31, "oxygen_bond_angstrom": 2.239, "share_of_its_oxygens_on_Si": 0.8, "share_of_its_oxygens_on_Hf": 0.1}}, "Si_O_Si_bridges": 39, "oxygens_on_one_Si": 17, "O_O_bonds": 0}, "structure_from_the_learned_potentials": {"cell_angstrom": [10.5, 10.5, 30.0], "elements": "Si Si O O Si O Si O Si Si O O O O O O Si O O Si O O Si O O O O O Si O O O O Si O O Si Si O O Si O Si Si O O Si Si O O O O O O Si O O O O O O O Si O O Si O Si Si O O Si O O O O O O Hf O Hf O O O Hf O O O O O O O Hf O O Hf O O O Hf O Hf Hf Hf Hf O Hf O Hf Hf O Hf O O O O O Hf O O Hf Hf O O Hf Hf O O O O O O O O O Hf Hf O O O Hf O Hf Hf Ac Ac O O Ac O O Ac O O O Lu Ac O Lu O O Ac O O", "tags": "01010000111000011101111001001111111001100001110001010110001110011110111022211112211121111122122211112122122121122121211221212111121112221121111211111111111111111111", "positions_angstrom": [[4.026, 0.804, 6.178], [8.152, 3.65, 12.036], [7.85, 9.579, 5.332], [8.127, 6.753, 9.792], [6.425, 9.243, 6.09], [7.815, 1.216, 8.546], [9.622, 6.257, 6.007], [5.628, 2.714, 8.826], [4.908, 8.049, 10.881], [2.701, 2.65, 10.606], [9.052, 8.532, 14.904], [0.784, 2.546, 5.487], [5.471, 4.987, 5.538], [0.204, 5.222, 5.307], [9.85, 6.064, 7.626], [5.731, 7.708, 9.534], [6.872, 2.043, 9.676], [1.835, 9.934, 9.589], [6.724, 6.075, 7.599], [6.652, 6.442, 9.168], [0.506, 5.062, 10.008], [3.675, 3.895, 10.259], [0.71, 4.479, 12.116], [9.876, 7.841, 5.66], [8.093, 5.905, 5.498], [6.144, 1.095, 10.808], [2.8, 4.302, 5.426], [1.184, 4.244, 7.5], [2.575, 7.048, 12.109], [8.504, 2.305, 12.823], [1.028, 9.742, 14.471], [2.19, 2.034, 9.22], [9.064, 5.562, 15.833], [4.813, 4.09, 9.111], [5.843, 5.157, 9.758], [3.598, 0.368, 7.712], [8.024, 10.09, 8.456], [0.176, 8.501, 15.042], [3.39, 6.815, 13.508], [4.524, 2.376, 6.022], [1.084, 0.961, 5.79], [5.212, 10.276, 5.706], [9.383, 9.387, 5.902], [8.84, 8.037, 10.557], [9.552, 4.625, 12.033], [3.523, 1.526, 11.438], [1.238, 4.073, 5.888], [2.177, 0.593, 8.5], [4.113, 4.438, 7.679], [4.455, 9.606, 10.737], [6.049, 7.687, 5.691], [5.703, 7.819, 12.274], [2.629, 0.649, 5.31], [8.154, 9.414, 9.933], [8.901, 4.373, 16.913], [6.734, 9.429, 7.692], [9.28, 9.691, 7.507], [1.032, 0.646, 7.378], [7.716, 3.181, 10.495], [1.496, 5.877, 12.032], [1.914, 8.54, 11.958], [10.432, 10.447, 5.209], [4.257, 4.004, 6.122], [0.2, 0.024, 11.642], [0.594, 8.354, 16.611], [0.953, 9.36, 10.866], [10.436, 8.202, 10.247], [0.467, 5.274, 8.52], [4.783, 0.487, 11.524], [8.607, 7.906, 12.148], [1.425, 3.123, 11.488], [6.55, 6.152, 6.005], [5.562, 9.873, 23.979], [8.027, 8.454, 22.636], [3.012, 9.996, 24.092], [4.758, 4.491, 15.288], [0.497, 7.044, 14.358], [0.176, 1.225, 21.976], [0.399, 4.934, 19.774], [0.035, 10.024, 24.135], [9.863, 1.45, 23.782], [2.184, 10.044, 20.432], [0.08, 8.375, 21.966], [2.846, 8.368, 18.507], [9.63, 4.787, 23.65], [5.231, 2.079, 17.814], [1.816, 3.578, 20.194], [1.448, 6.634, 20.351], [10.196, 0.992, 18.686], [0.458, 4.791, 22.135], [3.123, 6.654, 24.02], [8.051, 4.602, 22.466], [5.845, 2.018, 19.966], [0.627, 3.113, 23.929], [8.496, 6.479, 24.11], [6.783, 10.058, 22.409], [3.479, 0.153, 16.859], [4.052, 2.739, 20.377], [5.42, 5.097, 21.936], [1.008, 7.676, 18.409], [5.591, 1.398, 22.174], [3.945, 8.881, 20.137], [4.266, 8.336, 23.531], [1.956, 3.109, 22.403], [5.442, 10.442, 17.396], [2.779, 8.363, 22.116], [1.668, 10.06, 22.486], [6.093, 6.009, 17.266], [4.318, 1.15, 23.783], [9.075, 1.417, 20.285], [3.852, 4.81, 18.138], [9.688, 8.129, 23.687], [0.436, 6.539, 23.991], [5.458, 8.559, 18.296], [2.857, 4.901, 22.176], [9.409, 6.072, 20.677], [5.844, 1.84, 24.791], [4.113, 4.743, 20.208], [7.688, 1.858, 18.925], [8.714, 3.059, 24.491], [6.992, 6.428, 22.593], [7.898, 4.551, 20.252], [8.102, 0.969, 23.061], [6.032, 4.154, 19.438], [4.386, 5.037, 23.685], [4.362, 6.876, 17.838], [9.164, 0.908, 15.3], [8.079, 10.07, 20.68], [4.833, 0.175, 19.569], [3.542, 3.114, 23.854], [7.367, 2.691, 21.216], [7.169, 6.848, 20.637], [10.069, 3.242, 16.961], [5.615, 6.866, 23.967], [2.796, 1.245, 22.262], [1.75, 6.564, 22.422], [5.569, 4.022, 17.032], [5.307, 8.7, 21.757], [6.074, 4.392, 24.471], [9.575, 8.227, 18.818], [8.804, 1.444, 17.127], [8.74, 5.062, 18.41], [8.836, 8.031, 20.581], [6.904, 2.907, 23.552], [7.15, 9.488, 13.557], [3.428, 9.23, 14.819], [9.598, 3.399, 20.248], [5.022, 0.13, 13.071], [0.089, 1.447, 13.534], [4.222, 6.778, 19.962], [6.96, 7.041, 14.547], [2.436, 1.362, 18.839], [0.858, 4.037, 13.713], [7.553, 3.417, 16.666], [7.182, 4.75, 12.788], [8.85, 6.34, 13.741], [7.735, 7.788, 16.918], [3.639, 7.009, 10.876], [5.506, 5.86, 13.677], [0.962, 5.77, 17.936], [5.699, 9.445, 15.606], [1.868, 5.371, 15.456], [3.35, 7.144, 16.175], [7.51, 10.351, 17.276]]}, "structure_after_r2SCAN": {"cell_angstrom": [10.5, 10.5, 30.0], "elements": "Si Si O O Si O Si O Si Si O O O O O O Si O O Si O O Si O O O O O Si O O O O Si O O Si Si O O Si O Si Si O O Si Si O O O O O O Si O O O O O O O Si O O Si O Si Si O O Si O O O O O O Hf O Hf O O O Hf O O O O O O O Hf O O Hf O O O Hf O Hf Hf Hf Hf O Hf O Hf Hf O Hf O O O O O Hf O O Hf Hf O O Hf Hf O O O O O O O O O Hf Hf O O O Hf O Hf Hf Ac Ac O O Ac O O Ac O O O Lu Ac O Lu O O Ac O O", "tags": "01010000111000011101111001001111111001100001110001010110001110011110111022211112211121111122122211112122122121122121211221212111121112221121111211111111111111111111", "positions_angstrom": [[4.026, 0.804, 6.178], [8.196, 3.676, 11.969], [7.85, 9.579, 5.332], [8.138, 6.739, 9.749], [6.425, 9.243, 6.09], [7.815, 1.216, 8.546], [9.622, 6.257, 6.007], [5.628, 2.714, 8.826], [4.943, 8.109, 10.776], [2.724, 2.658, 10.55], [9.226, 8.643, 14.736], [0.784, 2.546, 5.487], [5.471, 4.987, 5.538], [0.204, 5.222, 5.307], [9.85, 6.064, 7.626], [5.753, 7.741, 9.429], [6.903, 2.074, 9.654], [1.846, 9.925, 9.553], [6.724, 6.075, 7.599], [6.654, 6.448, 9.156], [0.519, 5.076, 10.006], [3.678, 3.92, 10.238], [0.786, 4.467, 12.054], [9.876, 7.841, 5.66], [8.093, 5.905, 5.498], [6.211, 1.114, 10.786], [2.8, 4.302, 5.426], [1.184, 4.244, 7.5], [2.633, 7.068, 12.002], [8.491, 2.308, 12.727], [1.177, 9.851, 14.294], [2.215, 2.052, 9.163], [9.318, 5.71, 15.659], [4.825, 4.1, 9.106], [5.839, 5.178, 9.758], [3.598, 0.368, 7.712], [8.024, 10.09, 8.456], [0.344, 8.552, 14.768], [3.481, 6.92, 13.382], [4.524, 2.376, 6.022], [1.084, 0.961, 5.79], [5.212, 10.276, 5.706], [9.383, 9.387, 5.902], [8.87, 8.027, 10.47], [9.624, 4.615, 11.996], [3.566, 1.544, 11.363], [1.238, 4.073, 5.888], [2.177, 0.593, 8.5], [4.113, 4.438, 7.679], [4.478, 9.662, 10.619], [6.049, 7.687, 5.691], [5.785, 7.898, 12.133], [2.629, 0.649, 5.31], [8.151, 9.41, 9.916], [9.147, 4.501, 16.703], [6.734, 9.429, 7.692], [9.28, 9.691, 7.507], [1.032, 0.646, 7.378], [7.76, 3.236, 10.412], [1.7, 5.777, 11.948], [1.888, 8.504, 11.833], [10.432, 10.447, 5.209], [4.257, 4.004, 6.122], [0.132, -0.026, 11.54], [0.893, 8.253, 16.287], [0.924, 9.328, 10.781], [10.446, 8.177, 10.086], [0.467, 5.274, 8.52], [4.826, 0.511, 11.443], [8.693, 7.926, 12.054], [1.425, 3.084, 11.404], [6.55, 6.152, 6.005], [5.811, 10.045, 23.734], [8.277, 8.626, 22.391], [3.262, 10.169, 23.847], [4.936, 4.578, 15.115], [0.605, 7.138, 13.986], [0.42, 1.396, 21.737], [0.609, 5.085, 19.576], [0.284, 10.196, 23.89], [10.113, 1.622, 23.537], [2.422, 10.208, 20.21], [0.326, 8.539, 21.724], [3.042, 8.498, 18.291], [9.88, 4.96, 23.404], [5.46, 2.244, 17.628], [2.049, 3.747, 19.985], [1.665, 6.793, 20.117], [10.386, 1.139, 18.477], [0.712, 4.978, 21.909], [3.373, 6.826, 23.774], [8.301, 4.774, 22.22], [6.061, 2.186, 19.753], [0.876, 3.285, 23.683], [8.746, 6.652, 23.865], [7.033, 10.23, 22.164], [3.684, 0.35, 16.673], [4.296, 2.916, 20.223], [5.677, 5.263, 21.712], [1.23, 7.781, 18.166], [5.841, 1.57, 21.928], [4.18, 9.041, 19.894], [4.516, 8.508, 23.285], [2.206, 3.281, 22.158], [5.646, 10.602, 17.217], [3.029, 8.535, 21.871], [1.918, 10.232, 22.24], [6.312, 6.143, 17.088], [4.568, 1.322, 23.538], [9.322, 1.585, 20.075], [4.069, 4.953, 17.934], [9.938, 8.301, 23.442], [0.686, 6.712, 23.746], [5.626, 8.715, 18.131], [3.106, 5.073, 21.93], [9.622, 6.245, 20.478], [6.094, 2.012, 24.546], [4.338, 4.904, 19.982], [7.966, 2.224, 18.759], [8.964, 3.232, 24.246], [7.242, 6.6, 22.347], [8.121, 4.654, 20.017], [8.352, 1.142, 22.816], [6.242, 4.323, 19.228], [4.636, 5.209, 23.439], [4.582, 7.005, 17.646], [9.204, 0.936, 15.165], [8.279, 10.257, 20.44], [5.052, 0.354, 19.368], [3.792, 3.286, 23.608], [7.572, 2.87, 21.038], [7.395, 7.048, 20.394], [10.298, 3.352, 16.692], [5.864, 7.038, 23.721], [3.046, 1.417, 22.016], [1.999, 6.736, 22.176], [5.785, 4.172, 16.826], [5.545, 8.88, 21.524], [6.324, 4.565, 24.225], [9.838, 8.406, 18.584], [8.962, 1.627, 16.945], [9.028, 5.146, 18.226], [9.081, 8.197, 20.338], [7.153, 3.079, 23.306], [7.36, 9.693, 13.371], [3.602, 9.358, 14.679], [9.857, 3.547, 20.141], [5.074, 0.166, 12.983], [0.167, 1.507, 13.419], [4.427, 6.93, 19.779], [7.117, 7.135, 14.404], [2.672, 1.554, 18.624], [0.95, 4.023, 13.64], [7.779, 3.578, 16.441], [7.254, 4.818, 12.673], [8.959, 6.388, 13.581], [7.895, 7.971, 16.705], [3.682, 7.069, 10.757], [5.627, 6.02, 13.536], [1.206, 5.856, 17.744], [5.974, 9.59, 15.47], [1.985, 5.545, 15.273], [3.639, 7.246, 15.975], [7.673, 10.579, 17.29]]}, "run_times": ["melt and quench of 2 cells with the learned potential PET-MAD, 64 runs (164 atoms): 3,224 to 7,169 s each on 4 vCPUs (AMD EPYC, Intel Xeon).", "r²SCAN relaxation, 128 runs (164 atoms): 343 to 2,541 s each on 16 vCPUs (AMD EPYC, Intel Xeon).", "HSE06 single point, 4 runs (164 atoms): 760 to 2,092 s each on 16 vCPUs (AMD EPYC, Intel Xeon)."]}